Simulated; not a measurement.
{"formula": "C24H32N10O10Zn", "space_group": "P-1", "property": "electric field gradients and quadrupole couplings", "method": {"name": "r²SCAN+rVV10", "program": "dft", "known_error": "In our tests on 74 crystals, 83 quadrupole couplings of various elements lay typically 10% from the measured ones, and within 25% four times in five, though small ones can be far off."}, "notes": ["The gradients are for atoms at rest. Vzz is the tensor's principal value of largest size. A coupling is the size of eQVzz/h, for the isotope's tabulated quadrupole moment Q (Stone, IAEA, INDC(NDS)-0833, 2021). A site's number counts its element's sites in the structure's order.", "Our tests had no ²H, and no ¹⁴N in a molecule. Where water or a CH₃, NH₃ or NH₄ group turns, a measured coupling is an average, and can be far smaller.", "The remaining notes are on the crystal's structure and ground state.", "In a crystal of molecules, the gap in r²SCAN+rVV10 was typically 35 to 45% narrower than by G₀W₀ in our tests."], "caution": "Some of these results are doubtful; see the notes after them.", "values": {"sites": {"Zn": {"Vzz_1e21_V_per_m2": 3.92, "asymmetry": 0.82, "isotope": "67Zn", "quadrupole_coupling_size_MHz": 11.6, "highest_NQR_line_MHz": 3.15}, "C1": {"Vzz_1e21_V_per_m2": 3.28, "asymmetry": 0.34}, "C2": {"Vzz_1e21_V_per_m2": 3.64, "asymmetry": 0.27}, "C3": {"Vzz_1e21_V_per_m2": 3.16, "asymmetry": 0.06}, "C4": {"Vzz_1e21_V_per_m2": 3.24, "asymmetry": 0.06}, "C5": {"Vzz_1e21_V_per_m2": -1.79, "asymmetry": 0.04}, "C6": {"Vzz_1e21_V_per_m2": -1.82, "asymmetry": 0.07}, "C7": {"Vzz_1e21_V_per_m2": 3.21, "asymmetry": 0.65}, "C8": {"Vzz_1e21_V_per_m2": 3.01, "asymmetry": 0.66}, "C9": {"Vzz_1e21_V_per_m2": -1.15, "asymmetry": 0.44}, "C10": {"Vzz_1e21_V_per_m2": -1.05, "asymmetry": 0.51}, "C11": {"Vzz_1e21_V_per_m2": -2.32, "asymmetry": 0.46}, "C12": {"Vzz_1e21_V_per_m2": -2.49, "asymmetry": 0.32}, "O1": {"Vzz_1e21_V_per_m2": -11.3, "asymmetry": 0.87, "isotope": "17O", "quadrupole_coupling_size_MHz": 7.01, "highest_NQR_line_MHz": 1.89}, "O2": {"Vzz_1e21_V_per_m2": -12.4, "asymmetry": 0.63, "isotope": "17O", "quadrupole_coupling_size_MHz": 7.68, "highest_NQR_line_MHz": 2.16}, "O3": {"Vzz_1e21_V_per_m2": -12.2, "asymmetry": 0.62, "isotope": "17O", "quadrupole_coupling_size_MHz": 7.56, "highest_NQR_line_MHz": 2.13}, "O4": {"Vzz_1e21_V_per_m2": -12.5, "asymmetry": 0.85, "isotope": "17O", "quadrupole_coupling_size_MHz": 7.76, "highest_NQR_line_MHz": 2.1}, "O5": {"Vzz_1e21_V_per_m2": -13.1, "asymmetry": 0.87, "isotope": "17O", "quadrupole_coupling_size_MHz": 8.08, "highest_NQR_line_MHz": 2.18}, "N1": {"Vzz_1e21_V_per_m2": -5.22, "asymmetry": 0.57, "Vzz_axis": "at 53° to its shortest bond (to C)", "isotope": "14N", "quadrupole_coupling_size_MHz": 2.58, "highest_NQR_line_MHz": 2.3}, "N2": {"Vzz_1e21_V_per_m2": -5.48, "asymmetry": 0.49, "Vzz_axis": "at 53° to its shortest bond (to C)", "isotope": "14N", "quadrupole_coupling_size_MHz": 2.71, "highest_NQR_line_MHz": 2.36}, "N3": {"Vzz_1e21_V_per_m2": -9.04, "asymmetry": 0.32, "Vzz_axis": "at 59° to its shortest bond (to C)", "isotope": "14N", "quadrupole_coupling_size_MHz": 4.47, "highest_NQR_line_MHz": 3.72}, "N4": {"Vzz_1e21_V_per_m2": -3.58, "asymmetry": 0.92, "Vzz_axis": "at 89° to the line to its nearest atom, an H", "isotope": "14N", "quadrupole_coupling_size_MHz": 1.77, "highest_NQR_line_MHz": 1.73}, "N5": {"Vzz_1e21_V_per_m2": -3.61, "asymmetry": 0.91, "Vzz_axis": "at 89° to the line to its nearest atom, an H", "isotope": "14N", "quadrupole_coupling_size_MHz": 1.79, "highest_NQR_line_MHz": 1.75}, "H1": {"Vzz_1e21_V_per_m2": 3.22, "asymmetry": 0.11, "isotope": "2H", "quadrupole_coupling_size_MHz": 0.223, "highest_NQR_line_MHz": 0.173}, "H2": {"Vzz_1e21_V_per_m2": 2.87, "asymmetry": 0.04, "isotope": "2H", "quadrupole_coupling_size_MHz": 0.199, "highest_NQR_line_MHz": 0.151}, "H3": {"Vzz_1e21_V_per_m2": 2.84, "asymmetry": 0.13, "isotope": "2H", "quadrupole_coupling_size_MHz": 0.196, "highest_NQR_line_MHz": 0.154}, "H4": {"Vzz_1e21_V_per_m2": 2.89, "asymmetry": 0.04, "isotope": "2H", "quadrupole_coupling_size_MHz": 0.2, "highest_NQR_line_MHz": 0.152}, "H5": {"Vzz_1e21_V_per_m2": 3.05, "asymmetry": 0.1, "isotope": "2H", "quadrupole_coupling_size_MHz": 0.211, "highest_NQR_line_MHz": 0.163}, "H6": {"Vzz_1e21_V_per_m2": 3.7, "asymmetry": 0.11, "isotope": "2H", "quadrupole_coupling_size_MHz": 0.256, "highest_NQR_line_MHz": 0.199}, "H7": {"Vzz_1e21_V_per_m2": 3.57, "asymmetry": 0.1, "isotope": "2H", "quadrupole_coupling_size_MHz": 0.247, "highest_NQR_line_MHz": 0.191}, "H8": {"Vzz_1e21_V_per_m2": 3.04, "asymmetry": 0.13, "isotope": "2H", "quadrupole_coupling_size_MHz": 0.21, "highest_NQR_line_MHz": 0.164}, "H9": {"Vzz_1e21_V_per_m2": 3.04, "asymmetry": 0.1, "isotope": "2H", "quadrupole_coupling_size_MHz": 0.21, "highest_NQR_line_MHz": 0.163}, "H10": {"Vzz_1e21_V_per_m2": 3.2, "asymmetry": 0.13, "isotope": "2H", "quadrupole_coupling_size_MHz": 0.221, "highest_NQR_line_MHz": 0.173}, "H11": {"Vzz_1e21_V_per_m2": 2.78, "asymmetry": 0.07, "isotope": "2H", "quadrupole_coupling_size_MHz": 0.192, "highest_NQR_line_MHz": 0.147}, "H12": {"Vzz_1e21_V_per_m2": 2.81, "asymmetry": 0.06, "isotope": "2H", "quadrupole_coupling_size_MHz": 0.194, "highest_NQR_line_MHz": 0.149}, "H13": {"Vzz_1e21_V_per_m2": 2.28, "asymmetry": 0.21, "isotope": "2H", "quadrupole_coupling_size_MHz": 0.157, "highest_NQR_line_MHz": 0.126}, "H14": {"Vzz_1e21_V_per_m2": 3.02, "asymmetry": 0.09, "isotope": "2H", "quadrupole_coupling_size_MHz": 0.209, "highest_NQR_line_MHz": 0.161}, "H15": {"Vzz_1e21_V_per_m2": 2.2, "asymmetry": 0.2, "isotope": "2H", "quadrupole_coupling_size_MHz": 0.152, "highest_NQR_line_MHz": 0.122}, "H16": {"Vzz_1e21_V_per_m2": 2.74, "asymmetry": 0.12, "isotope": "2H", "quadrupole_coupling_size_MHz": 0.189, "highest_NQR_line_MHz": 0.148}}}, "structure": {"cell": {"a": 8.664, "b": 9.215, "c": 9.719, "alpha": 104.62, "beta": 100.4, "gamma": 107.32}, "sites": [["Zn", "1a", 0, 0, 0], ["C", "2i", 0.0634, 0.5152, 0.3496], ["C", "2i", 0.1191, 0.5802, 0.731], ["C", "2i", 0.1394, 0.6751, 0.3602], ["C", "2i", 0.1598, 0.4447, 0.4202], ["C", "2i", 0.2006, 0.3857, 0.0618], ["C", "2i", 0.2886, 0.8394, 0.0999], ["C", "2i", 0.3084, 0.7553, 0.437], ["C", "2i", 0.3265, 0.5346, 0.4957], ["C", "2i", 0.3356, 0.2342, 0.1098], ["C", "2i", 0.3586, 0.0894, 0.1196], ["C", "2i", 0.3685, 0.4785, 0.1093], ["C", "2i", 0.4603, 0.9085, 0.158], ["O", "2i", 0.0287, 0.9536, 0.7763], ["O", "2i", 0.1737, 0.7264, 0.7406], ["O", "2i", 0.2063, 0.5086, 0.7828], ["O", "2i", 0.2298, 0.2054, 0.7242], ["O", "2i", 0.2668, 0.1127, 0.45], ["N", "2i", 0.1809, 0.2334, 0.0629], ["N", "2i", 0.2257, 0.9532, 0.0762], ["N", "2i", 0.402, 0.6869, 0.503], ["N", "2i", 0.4524, 0.3805, 0.1394], ["N", "2i", 0.4979, 0.9328, 0.8307], ["H", "2i", 0.079, 0.8702, 0.7587], ["H", "2i", 0.0696, 0.7373, 0.3101], ["H", "2i", 0.1037, 0.0487, 0.7594], ["H", "2i", 0.1051, 0.3227, 0.4196], ["H", "2i", 0.0947, 0.4187, 0.0261], ["H", "2i", 0.1778, 0.0961, 0.3639], ["H", "2i", 0.2082, 0.3058, 0.7431], ["H", "2i", 0.2361, 0.1748, 0.6207], ["H", "2i", 0.2089, 0.7158, 0.0734], ["H", "2i", 0.3735, 0.1861, 0.4455], ["H", "2i", 0.3699, 0.8799, 0.4458], ["H", "2i", 0.402, 0.4822, 0.554], ["H", "2i", 0.3765, 0.8467, 0.795], ["H", "2i", 0.4359, 0.6023, 0.1236], ["H", "2i", 0.4167, 0.5872, 0.8302], ["H", "2i", 0.4447, 0.1392, 0.8083]], "relaxed_in": "r²SCAN+rVV10", "starting_structure": "a measured one from the Crystallography Open Database"}, "ground_state": {"method": "r²SCAN+rVV10", "program": "dft", "energy_above_hull_meV_per_atom": 154, "magnetic_order": "none"}, "notes_on_the_results": {"notes": ["By Löwdin's projections, N1's p orbital along the axis of Vzz holds 1.55 electrons, and the two across it 1.23 each on average; N2's p orbital along the axis of Vzz holds 1.56 electrons, and the two across it 1.22 each on average; N3's p orbital along the axis of Vzz holds 1.58 electrons, and the two across it 1.16 each on average. These counts move charge from anions to cations, so they compare only between sites with like neighbours, and to about 0.03 electron. In our tests such counts followed large changes of a gradient, but not always those of about 10%.", "Where the asymmetry is near 1, Vzz's sign and axis say little.", "The remaining notes are on the crystal's structure and ground state.", "Its volume ends 8% smaller than in the measured structure from which it began. The calculation leaves out thermal and zero-point expansion."]}, "run_times": {"this_property": ["r²SCAN+rVV10 single point with electric field gradients (77 atoms, 64 k-points): 61 s on 16 vCPUs (Intel Xeon).", "r²SCAN+rVV10 single point (77 atoms, 64 k-points): 80 s on 16 vCPUs (Intel Xeon).", "Together these used 38 vCPU-minutes."]}}